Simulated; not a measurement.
{"material": "amorphous Si₀.₇Sc₀.₃O₁.₈₅ on Si", "family": "amorphous insulators on silicon, germanium and other cubic channels", "design": {"channel": "Si", "host": "Si", "guest": "Sc", "share": 0.3, "nitrogen": 0}, "what": "one periodic stack of amorphous Si₀.₇Sc₀.₃O₁.₈₅ and Si(001), with two interfaces", "formula": "Sc14O101Si120", "method": "A stack is periodic, with two abrupt interfaces on Si(001), and has no native oxide, interlayer, hydrogen or fixed charge. The insulator has just enough extra anions to take the electrons of the faces' cut bonds. The insulator was melted and quenched between the faces by the learned potential PET-MAD, with every mass set to 25 u, under restraints that keep the channel whole, its back bonds free of anions, the anions apart and the film unpolarised. Then r²SCAN relaxed it for up to about eight steps at one k-point, with the channel's inner planes held, and lined up the two sides by the potentials at their atoms. The insulator's edges are medians over 6 cells of the glass alone, which PET-MAD quenched and r²SCAN relaxed. They are from PBE0 with 1/ε∞ of exact exchange, in one snapshot of PET-MAD's zero-point and 300 K vibrations. The channel's edges are HSE06's at r²SCAN's lattice, with the valence edge raised as spin–orbit coupling raises r²SCAN's. The code is our DFT code, but for the channel's lattice and spin–orbit shift and the glass's ε∞, which are VASP's.", "check_against_measurements": {"summary": "This method failed its check, against internal photoemission from one group on 12 channels and photoemission from seven groups on silicon. Between channels, a change in the insulator's conduction edge over the channel's valence edge was 0.68 eV off (root mean square), where 0.5 was allowed and predicting no change gives 0.70. A change of insulator was 0.69 eV off for electrons, against 0.64, and 0.87 for holes, against 0.92. Without silica, both were about twice as far off as predicting no change. Against internal photoemission, the conduction edges of insulators other than silica lay 0.5 eV too low on silicon, on average, and 0.5 eV too high on germanium. Barriers for holes were 0.7 eV too high on average, and Al₂O₃'s and HfO₂'s on silicon 0.9 to 2.3 eV too high. Nine of the alloy channels weren't compared, SiGe among them. The channel's gap, which the barrier for electrons subtracts, is unchecked, as are the density, the permittivity and the bonds.", "properties": {}}, "caveats": ["The potential feels no long-range field, and it sets where the ions near the interface end up, and so the interface's dipole. Melting eight pairs again in r²SCAN moved their mean barriers by up to 0.7 eV, and the standard errors leave that out.", "A stack has a gap if r²SCAN gives it over 0.3 eV at its one k-point. The others are averaged in, and the mean is unsound if they are the majority.", "By our own rule, a cell is partly crystallised if its cations' strongest Bragg peak is over half a perfect crystal's. Glassy ones have 0.15 to 0.4 of it, and some lie between.", "The hybrid's gaps of these glasses can miss those of real films by about 2 eV either way. Silica's is 9.9 eV against a measured 8.9 (Afanas'ev and Stesmans, 2000)."], "against_photoemission": "This very pair wasn't compared. In the check's SiO₂ on Si, the insulator's conduction edge over the channel's valence edge is 0.11 eV below the median of 3 series of measurements (whose values span 0.2 eV), and the barrier for holes is 1.13 eV above the median of 5 series of measurements (whose values span 0.5 eV). This design may miss by another amount.", "this_stack": {"electron_barrier_ev": 2.061, "hole_barrier_ev": 5.077, "r2scan_gap_at_one_k_point_ev": 1.069}, "mean_of_all_stacks": {"electron_barrier_ev": 2.413, "hole_barrier_ev": 4.725, "percent_with_a_gap": 80.0}, "partly_crystallised": false, "strongest_bragg_peak_of_the_cations": 0.24, "mean_atom_of_the_channel_faces": {"bonds_to_insulator_anions": 2.0, "bonds_to_insulator_cations": 0.0, "bonds_along_the_face": 0.0, "share_with_under_four_bonds": 0.0}, "largest_force_left_ev_angstrom": 0.112, "quench_ps": 13.8, "structure_from_learned_potential": {"lattice_angstrom": [[10.88, 0.0, 0.0], [0.0, 10.88, 0.0], [0.0, 0.0, 33.359]], "sites_fractional": [["Si", 0.979, 0.9653, 0.4095], ["Si", 0.2628, 0.2815, 0.4107], ["Si", 0.0317, 0.5087, 0.405], ["Si", 0.2264, 0.7234, 0.4052], ["Si", 0.5239, 0.031, 0.4081], ["Si", 0.7253, 0.2439, 0.4108], ["Si", 0.474, 0.4825, 0.4075], ["Si", 0.769, 0.7639, 0.407], ["Si", 0.1326, 0.3742, 0.363], ["Si", 0.3703, 0.1298, 0.3704], ["Si", 0.1209, 0.8697, 0.3662], ["Si", 0.3738, 0.6244, 0.3657], ["Si", 0.6192, 0.3754, 0.3672], ["Si", 0.8764, 0.1279, 0.373], ["Si", 0.626, 0.8785, 0.3684], ["Si", 0.8758, 0.6173, 0.3687], ["Si", 0.9982, 0.2461, 0.3276], ["Si", 0.249, 0.0008, 0.3281], ["Si", 0.9965, 0.745, 0.3259], ["Si", 0.2534, 0.5017, 0.3238], ["Si", 0.4953, 0.2493, 0.3266], ["Si", 0.7537, 0.0039, 0.3279], ["Si", 0.5016, 0.7525, 0.3271], ["Si", 0.748, 0.4984, 0.3271], ["Si", 0.125, 0.125, 0.2854], ["Si", 0.375, 0.375, 0.2854], ["Si", 0.125, 0.625, 0.2854], ["Si", 0.375, 0.875, 0.2854], ["Si", 0.625, 0.125, 0.2854], ["Si", 0.875, 0.375, 0.2854], ["Si", 0.625, 0.625, 0.2854], ["Si", 0.875, 0.875, 0.2854], ["Si", 0.0, 0.0, 0.2446], ["Si", 0.25, 0.25, 0.2446], ["Si", 0.0, 0.5, 0.2446], ["Si", 0.25, 0.75, 0.2446], ["Si", 0.5, 0.0, 0.2446], ["Si", 0.75, 0.25, 0.2446], ["Si", 0.5, 0.5, 0.2446], ["Si", 0.75, 0.75, 0.2446], ["Si", 0.125, 0.375, 0.2038], ["Si", 0.375, 0.125, 0.2038], ["Si", 0.125, 0.875, 0.2038], ["Si", 0.375, 0.625, 0.2038], ["Si", 0.625, 0.375, 0.2038], ["Si", 0.875, 0.125, 0.2038], ["Si", 0.625, 0.875, 0.2038], ["Si", 0.875, 0.625, 0.2038], ["Si", 0.0, 0.25, 0.1631], ["Si", 0.25, 0.0, 0.1631], ["Si", 0.0, 0.75, 0.1631], ["Si", 0.25, 0.5, 0.1631], ["Si", 0.5, 0.25, 0.1631], ["Si", 0.75, 0.0, 0.1631], ["Si", 0.5, 0.75, 0.1631], ["Si", 0.75, 0.5, 0.1631], ["Si", 0.125, 0.125, 0.1223], ["Si", 0.375, 0.375, 0.1223], ["Si", 0.125, 0.625, 0.1223], ["Si", 0.375, 0.875, 0.1223], ["Si", 0.625, 0.125, 0.1223], ["Si", 0.875, 0.375, 0.1223], ["Si", 0.625, 0.625, 0.1223], ["Si", 0.875, 0.875, 0.1223], ["Si", 0.0074, 0.9956, 0.0821], ["Si", 0.2446, 0.2531, 0.0825], ["Si", 0.9992, 0.5042, 0.081], ["Si", 0.2548, 0.744, 0.0786], ["Si", 0.5043, 0.9983, 0.0821], ["Si", 0.7508, 0.2466, 0.082], ["Si", 0.5012, 0.5035, 0.0792], ["Si", 0.7486, 0.7465, 0.0802], ["Si", 0.1305, 0.3862, 0.0405], ["Si", 0.371, 0.1231, 0.0456], ["Si", 0.127, 0.8705, 0.0389], ["Si", 0.3826, 0.6253, 0.0328], ["Si", 0.6265, 0.3704, 0.0409], ["Si", 0.8834, 0.1228, 0.0433], ["Si", 0.6298, 0.8773, 0.0392], ["Si", 0.8705, 0.6203, 0.0379], ["Si", 0.9846, 0.2732, 0.0052], ["Si", 0.2713, 0.9874, 0.0019], ["Si", 0.9836, 0.7616, 0.9988], ["Si", 0.2783, 0.4702, 0.9932], ["Si", 0.4788, 0.2573, 0.0051], ["Si", 0.7879, 0.9763, 0.0023], ["Si", 0.4856, 0.7885, 0.9939], ["Si", 0.7652, 0.469, 0.997], ["O", 0.8351, 0.7502, 0.8289], ["Sc", 0.7146, 0.2341, 0.8508], ["Si", 0.0166, 0.6471, 0.9143], ["O", 0.2279, 0.0585, 0.9619], ["Sc", 0.8382, 0.4068, 0.4948], ["Si", 0.5655, 0.4825, 0.8751], ["Si", 0.461, 0.9921, 0.6599], ["O", 0.2558, 0.4856, 0.5857], ["O", 0.4427, 0.9747, 0.7087], ["O", 0.9871, 0.0268, 0.5259], ["O", 0.8743, 0.3617, 0.9847], ["O", 0.4323, 0.4237, 0.7695], ["Si", 0.7975, 0.8255, 0.5779], ["O", 0.8946, 0.221, 0.8759], ["O", 0.0509, 0.9904, 0.4518], ["O", 0.9692, 0.4331, 0.7073], ["Sc", 0.371, 0.8773, 0.4818], ["Si", 0.1348, 0.4732, 0.558], ["Si", 0.5713, 0.8586, 0.9079], ["O", 0.5097, 0.3581, 0.6933], ["O", 0.7194, 0.492, 0.9517], ["Si", 0.0426, 0.0662, 0.6939], ["Si", 0.1726, 0.7332, 0.8458], ["Si", 0.3253, 0.4723, 0.6282], ["O", 0.6294, 0.4999, 0.742], ["O", 0.5421, 0.1842, 0.8404], ["Sc", 0.1682, 0.9117, 0.6443], ["Sc", 0.1708, 0.3532, 0.7068], ["Si", 0.1924, 0.0055, 0.8299], ["O", 0.8837, 0.8698, 0.9867], ["O", 0.0343, 0.2222, 0.6865], ["O", 0.0147, 0.4232, 0.4452], ["O", 0.3451, 0.2142, 0.7894], ["O", 0.117, 0.027, 0.5908], ["O", 0.7297, 0.0373, 0.7568], ["O", 0.9186, 0.5703, 0.4946], ["Si", 0.2277, 0.6368, 0.6944], ["O", 0.4635, 0.0215, 0.7853], ["O", 0.8607, 0.7107, 0.5522], ["O", 0.5995, 0.2451, 0.754], ["O", 0.3305, 0.6254, 0.7276], ["O", 0.2889, 0.4095, 0.8364], ["Si", 0.5486, 0.3787, 0.7402], ["Si", 0.4266, 0.1213, 0.82], ["O", 0.6907, 0.2248, 0.9131], ["O", 0.2572, 0.8119, 0.5903], ["O", 0.3717, 0.3809, 0.4222], ["O", 0.7805, 0.9036, 0.6988], ["O", 0.5344, 0.7504, 0.4956], ["Si", 0.933, 0.7284, 0.7928], ["O", 0.3736, 0.8863, 0.9878], ["O", 0.3109, 0.6904, 0.8324], ["O", 0.5448, 0.7785, 0.9486], ["Si", 0.8478, 0.9542, 0.7377], ["Si", 0.4265, 0.2576, 0.6706], ["Sc", 0.4984, 0.6276, 0.7502], ["O", 0.5382, 0.8739, 0.6435], ["O", 0.2155, 0.9532, 0.5095], ["O", 0.9548, 0.0551, 0.7326], ["O", 0.9727, 0.2868, 0.503], ["O", 0.2857, 0.771, 0.4462], ["O", 0.8034, 0.2469, 0.7146], ["O", 0.0484, 0.0605, 0.9111], ["O", 0.0708, 0.713, 0.8105], ["Si", 0.7399, 0.1943, 0.7566], ["Sc", 0.7115, 0.7592, 0.6747], ["Si", 0.838, 0.8308, 0.8705], ["O", 0.5843, 0.7541, 0.7188], ["Si", 0.9779, 0.0476, 0.5741], ["O", 0.211, 0.9848, 0.7826], ["O", 0.252, 0.7508, 0.6645], ["O", 0.4626, 0.9836, 0.4488], ["O", 0.8706, 0.9763, 0.864], ["Sc", 0.2831, 0.9691, 0.5685], ["O", 0.5362, 0.6003, 0.8485], ["O", 0.4451, 0.9093, 0.5414], ["O", 0.1831, 0.0225, 0.6995], ["O", 0.5316, 0.1727, 0.9692], ["O", 0.2166, 0.2471, 0.9101], ["O", 0.0273, 0.7976, 0.5021], ["O", 0.3122, 0.2291, 0.7014], ["Si", 0.0892, 0.3409, 0.4795], ["O", 0.0489, 0.2216, 0.9655], ["O", 0.7041, 0.8196, 0.8908], ["O", 0.337, 0.9923, 0.632], ["O", 0.2323, 0.4988, 0.9489], ["O", 0.0813, 0.6111, 0.5513], ["O", 0.5632, 0.0058, 0.9138], ["O", 0.1679, 0.416, 0.514], ["Si", 0.6312, 0.1163, 0.9385], ["O", 0.429, 0.5736, 0.6331], ["Sc", 0.4058, 0.7486, 0.6197], ["O", 0.3193, 0.0657, 0.8486], ["O", 0.886, 0.9362, 0.5889], ["O", 0.8701, 0.8666, 0.4213], ["Si", 0.07, 0.9408, 0.4971], ["O", 0.7142, 0.6975, 0.4473], ["O", 0.1732, 0.8782, 0.8551], ["O", 0.9114, 0.6098, 0.7638], ["O", 0.9152, 0.1805, 0.5838], ["O", 0.5054, 0.1376, 0.6568], ["O", 0.5391, 0.694, 0.572], ["O", 0.9068, 0.8496, 0.7653], ["Sc", 0.2768, 0.4095, 0.8972], ["O", 0.629, 0.1317, 0.4207], ["Si", 0.9782, 0.6718, 0.5222], ["Si", 0.9456, 0.5858, 0.7169], ["O", 0.1859, 0.2576, 0.453], ["Si", 0.3092, 0.3626, 0.7921], ["O", 0.4628, 0.4302, 0.9021], ["O", 0.4722, 0.8214, 0.8735], ["O", 0.0012, 0.9819, 0.6576], ["O", 0.5089, 0.765, 0.7938], ["O", 0.8053, 0.4117, 0.5673], ["Si", 0.6123, 0.6335, 0.4754], ["O", 0.8445, 0.6392, 0.6875], ["O", 0.1941, 0.3786, 0.7616], ["O", 0.2285, 0.4978, 0.6678], ["Sc", 0.7126, 0.5821, 0.5694], ["O", 0.0396, 0.39, 0.5846], ["O", 0.6869, 0.872, 0.5484], ["O", 0.3809, 0.3591, 0.9888], ["O", 0.7453, 0.7349, 0.6127], ["O", 0.0859, 0.6371, 0.7099], ["O", 0.044, 0.6899, 0.9607], ["O", 0.9355, 0.7628, 0.8986], ["O", 0.6724, 0.5545, 0.5121], ["Si", 0.4547, 0.7253, 0.8374], ["Si", 0.9061, 0.3277, 0.5928], ["Si", 0.1417, 0.1488, 0.9355], ["O", 0.0699, 0.0901, 0.8355], ["O", 0.9537, 0.514, 0.9106], ["Si", 0.5536, 0.8086, 0.5417], ["O", 0.3669, 0.3292, 0.6322], ["O", 0.1399, 0.6495, 0.8852], ["O", 0.124, 0.6201, 0.4179], ["O", 0.6963, 0.4224, 0.8676], ["O", 0.7404, 0.0463, 0.9626], ["O", 0.7566, 0.3237, 0.45], ["O", 0.7995, 0.2322, 0.7977], ["Sc", 0.3117, 0.0674, 0.7434], ["Si", 0.9684, 0.0919, 0.8714], ["Sc", 0.5632, 0.909, 0.7518], ["O", 0.524, 0.5481, 0.4488], ["Si", 0.9059, 0.3103, 0.687], ["Sc", 0.8316, 0.3834, 0.9182], ["O", 0.8687, 0.3375, 0.641]]}, "structure_after_r2scan": {"lattice_angstrom": [[10.88, 0.0, 0.0], [0.0, 10.88, 0.0], [0.0, 0.0, 33.359]], "sites_fractional": [["Si", 0.978, 0.9669, 0.4083], ["Si", 0.2639, 0.2843, 0.4098], ["Si", 0.0314, 0.5129, 0.4048], ["Si", 0.2254, 0.7248, 0.4046], ["Si", 0.5246, 0.0323, 0.4081], ["Si", 0.7246, 0.2431, 0.4085], ["Si", 0.4739, 0.4832, 0.4063], ["Si", 0.7686, 0.7678, 0.4064], ["Si", 0.1312, 0.3765, 0.3632], ["Si", 0.3696, 0.1298, 0.371], ["Si", 0.1203, 0.8708, 0.366], ["Si", 0.3734, 0.626, 0.3656], ["Si", 0.6182, 0.376, 0.3664], ["Si", 0.8769, 0.1287, 0.3723], ["Si", 0.625, 0.8802, 0.3683], ["Si", 0.8742, 0.6187, 0.369], ["Si", 0.9988, 0.247, 0.3271], ["Si", 0.2494, 0.001, 0.3278], ["Si", 0.9964, 0.7449, 0.3258], ["Si", 0.2537, 0.5022, 0.3237], ["Si", 0.4942, 0.2489, 0.3263], ["Si", 0.7539, 0.0039, 0.3275], ["Si", 0.502, 0.7529, 0.3268], ["Si", 0.7481, 0.4989, 0.3267], ["Si", 0.125, 0.125, 0.2854], ["Si", 0.375, 0.375, 0.2854], ["Si", 0.125, 0.625, 0.2854], ["Si", 0.375, 0.875, 0.2854], ["Si", 0.625, 0.125, 0.2854], ["Si", 0.875, 0.375, 0.2854], ["Si", 0.625, 0.625, 0.2854], ["Si", 0.875, 0.875, 0.2854], ["Si", 0.0, 0.0, 0.2446], ["Si", 0.25, 0.25, 0.2446], ["Si", 0.0, 0.5, 0.2446], ["Si", 0.25, 0.75, 0.2446], ["Si", 0.5, 0.0, 0.2446], ["Si", 0.75, 0.25, 0.2446], ["Si", 0.5, 0.5, 0.2446], ["Si", 0.75, 0.75, 0.2446], ["Si", 0.125, 0.375, 0.2038], ["Si", 0.375, 0.125, 0.2038], ["Si", 0.125, 0.875, 0.2038], ["Si", 0.375, 0.625, 0.2038], ["Si", 0.625, 0.375, 0.2038], ["Si", 0.875, 0.125, 0.2038], ["Si", 0.625, 0.875, 0.2038], ["Si", 0.875, 0.625, 0.2038], ["Si", 0.0, 0.25, 0.1631], ["Si", 0.25, 0.0, 0.1631], ["Si", 0.0, 0.75, 0.1631], ["Si", 0.25, 0.5, 0.1631], ["Si", 0.5, 0.25, 0.1631], ["Si", 0.75, 0.0, 0.1631], ["Si", 0.5, 0.75, 0.1631], ["Si", 0.75, 0.5, 0.1631], ["Si", 0.125, 0.125, 0.1223], ["Si", 0.375, 0.375, 0.1223], ["Si", 0.125, 0.625, 0.1223], ["Si", 0.375, 0.875, 0.1223], ["Si", 0.625, 0.125, 0.1223], ["Si", 0.875, 0.375, 0.1223], ["Si", 0.625, 0.625, 0.1223], ["Si", 0.875, 0.875, 0.1223], ["Si", 0.0069, 0.9957, 0.0825], ["Si", 0.2449, 0.2529, 0.0826], ["Si", 0.0008, 0.5016, 0.0807], ["Si", 0.2554, 0.7433, 0.0789], ["Si", 0.5046, 0.9979, 0.0824], ["Si", 0.7514, 0.2463, 0.082], ["Si", 0.4996, 0.5041, 0.0793], ["Si", 0.7481, 0.7468, 0.0805], ["Si", 0.1306, 0.3824, 0.0392], ["Si", 0.3714, 0.1224, 0.0463], ["Si", 0.1262, 0.8693, 0.0402], ["Si", 0.3818, 0.6259, 0.0319], ["Si", 0.6234, 0.369, 0.0417], ["Si", 0.8832, 0.1211, 0.043], ["Si", 0.6281, 0.8768, 0.039], ["Si", 0.8707, 0.6201, 0.0388], ["Si", 0.9824, 0.2708, 0.0042], ["Si", 0.268, 0.9879, 0.004], ["Si", 0.9842, 0.7605, 0.0001], ["Si", 0.2793, 0.4677, 0.9932], ["Si", 0.4786, 0.2549, 0.0054], ["Si", 0.7878, 0.9736, 0.0028], ["Si", 0.4813, 0.7914, 0.994], ["Si", 0.7618, 0.471, 0.9998], ["O", 0.835, 0.7339, 0.8305], ["Sc", 0.7181, 0.2359, 0.8517], ["Si", 0.0205, 0.6409, 0.9167], ["O", 0.2123, 0.0655, 0.9669], ["Sc", 0.8429, 0.4114, 0.4898], ["Si", 0.5679, 0.4815, 0.877], ["Si", 0.458, 0.9906, 0.6584], ["O", 0.2529, 0.4897, 0.5852], ["O", 0.4417, 0.9713, 0.7068], ["O", 0.9861, 0.0326, 0.5249], ["O", 0.8688, 0.3621, 0.9876], ["O", 0.4234, 0.4147, 0.7667], ["Si", 0.7942, 0.8278, 0.578], ["O", 0.8926, 0.2027, 0.8722], ["O", 0.0506, 0.9941, 0.4507], ["O", 0.966, 0.4312, 0.7075], ["Sc", 0.3699, 0.8788, 0.4811], ["Si", 0.1316, 0.4766, 0.5573], ["Si", 0.5713, 0.8583, 0.9076], ["O", 0.5079, 0.3565, 0.6912], ["O", 0.7188, 0.4937, 0.9536], ["Si", 0.0366, 0.0589, 0.6937], ["Si", 0.1745, 0.7251, 0.8464], ["Si", 0.3191, 0.4731, 0.628], ["O", 0.6205, 0.4968, 0.7421], ["O", 0.5496, 0.1735, 0.838], ["Sc", 0.1616, 0.9055, 0.6434], ["Sc", 0.1687, 0.3472, 0.7069], ["Si", 0.1975, 0.9964, 0.8289], ["O", 0.8839, 0.8672, 0.9868], ["O", 0.0296, 0.216, 0.6871], ["O", 0.0123, 0.4268, 0.4455], ["O", 0.3482, 0.2038, 0.7884], ["O", 0.111, 0.0265, 0.5914], ["O", 0.7376, 0.0488, 0.7643], ["O", 0.9161, 0.5788, 0.4932], ["Si", 0.2165, 0.6341, 0.6935], ["O", 0.4673, 0.0117, 0.7826], ["O", 0.8606, 0.7139, 0.5528], ["O", 0.5941, 0.2399, 0.7516], ["O", 0.3101, 0.6155, 0.7291], ["O", 0.2903, 0.3989, 0.8359], ["Si", 0.5435, 0.3736, 0.7385], ["Si", 0.4335, 0.1101, 0.8182], ["O", 0.6936, 0.2246, 0.9142], ["O", 0.2471, 0.8099, 0.5908], ["O", 0.3728, 0.3822, 0.4224], ["O", 0.7457, 0.8885, 0.7141], ["O", 0.53, 0.7487, 0.4957], ["Si", 0.9341, 0.7214, 0.7945], ["O", 0.3705, 0.8909, 0.9868], ["O", 0.3132, 0.6839, 0.8326], ["O", 0.5395, 0.7797, 0.948], ["Si", 0.8413, 0.9534, 0.745], ["Si", 0.4229, 0.2563, 0.6689], ["Sc", 0.4823, 0.6179, 0.7494], ["O", 0.5382, 0.8744, 0.6421], ["O", 0.2135, 0.957, 0.5093], ["O", 0.9484, 0.0461, 0.7319], ["O", 0.9736, 0.2915, 0.5029], ["O", 0.2848, 0.7755, 0.4456], ["O", 0.8009, 0.2455, 0.7148], ["O", 0.0499, 0.052, 0.9104], ["O", 0.0725, 0.7017, 0.8113], ["Si", 0.7375, 0.2024, 0.7582], ["Sc", 0.6994, 0.7552, 0.6751], ["Si", 0.839, 0.8185, 0.8714], ["O", 0.5593, 0.7398, 0.7139], ["Si", 0.9743, 0.0512, 0.5728], ["O", 0.2141, 0.9747, 0.7815], ["O", 0.2496, 0.7481, 0.6646], ["O", 0.4659, 0.9844, 0.4497], ["O", 0.8796, 0.9594, 0.8618], ["Sc", 0.2764, 0.9665, 0.5679], ["O", 0.5374, 0.5983, 0.8501], ["O", 0.4389, 0.9032, 0.5432], ["O", 0.1785, 0.0202, 0.6985], ["O", 0.5311, 0.1699, 0.9693], ["O", 0.2156, 0.2395, 0.9102], ["O", 0.0259, 0.8036, 0.5023], ["O", 0.311, 0.2264, 0.7004], ["Si", 0.0905, 0.3434, 0.4789], ["O", 0.0312, 0.2279, 0.9604], ["O", 0.7046, 0.8163, 0.8914], ["O", 0.3329, 0.9859, 0.6314], ["O", 0.2344, 0.4938, 0.9481], ["O", 0.078, 0.6139, 0.5505], ["O", 0.5658, 0.0058, 0.913], ["O", 0.1681, 0.4182, 0.5139], ["Si", 0.6322, 0.1148, 0.939], ["O", 0.4223, 0.5745, 0.6341], ["Sc", 0.4003, 0.7487, 0.619], ["O", 0.3261, 0.0547, 0.8468], ["O", 0.8783, 0.9433, 0.5875], ["O", 0.8699, 0.869, 0.4216], ["Si", 0.0685, 0.9459, 0.4959], ["O", 0.7122, 0.7044, 0.4472], ["O", 0.1758, 0.8706, 0.8545], ["O", 0.9097, 0.6094, 0.7631], ["O", 0.9138, 0.1842, 0.5834], ["O", 0.5004, 0.1362, 0.6545], ["O", 0.5368, 0.6909, 0.5725], ["O", 0.9115, 0.8507, 0.7706], ["Sc", 0.2768, 0.4014, 0.8978], ["O", 0.6297, 0.1323, 0.4213], ["Si", 0.9759, 0.6773, 0.5214], ["Si", 0.9375, 0.5834, 0.7161], ["O", 0.1875, 0.261, 0.4528], ["Si", 0.3062, 0.3503, 0.7917], ["O", 0.4632, 0.4245, 0.902], ["O", 0.4758, 0.8224, 0.8716], ["O", 0.9927, 0.9699, 0.6587], ["O", 0.5085, 0.7554, 0.7924], ["O", 0.8031, 0.4159, 0.569], ["Si", 0.6115, 0.6361, 0.4742], ["O", 0.8298, 0.6334, 0.6883], ["O", 0.1877, 0.3613, 0.762], ["O", 0.2203, 0.4953, 0.6671], ["Sc", 0.7129, 0.582, 0.5679], ["O", 0.0384, 0.3935, 0.5847], ["O", 0.6819, 0.8691, 0.5483], ["O", 0.3817, 0.3563, 0.9882], ["O", 0.7456, 0.7396, 0.6138], ["O", 0.072, 0.6424, 0.7055], ["O", 0.0488, 0.6892, 0.9623], ["O", 0.9335, 0.7517, 0.9005], ["O", 0.673, 0.5577, 0.511], ["Si", 0.4571, 0.7214, 0.8371], ["Si", 0.9049, 0.331, 0.5928], ["Si", 0.1333, 0.1473, 0.9359], ["O", 0.0759, 0.0817, 0.8346], ["O", 0.9592, 0.5069, 0.9139], ["Si", 0.5492, 0.8046, 0.5417], ["O", 0.3612, 0.3298, 0.6312], ["O", 0.1414, 0.6452, 0.8862], ["O", 0.1247, 0.6214, 0.4191], ["O", 0.6993, 0.4231, 0.87], ["O", 0.7408, 0.0434, 0.9628], ["O", 0.7589, 0.3248, 0.4474], ["O", 0.7911, 0.2627, 0.7971], ["Sc", 0.3119, 0.0607, 0.7423], ["Si", 0.9717, 0.0783, 0.8699], ["Sc", 0.5644, 0.8953, 0.7484], ["O", 0.5253, 0.5493, 0.4476], ["Si", 0.9037, 0.3077, 0.6872], ["Sc", 0.8295, 0.3837, 0.9223], ["O", 0.8694, 0.3361, 0.6412]]}, "definitions": "The barrier for holes is the channel's valence edge less the insulator's, and that for electrons is the insulator's conduction edge less the channel's. By our own rule, the glass's valence edge passes over one filled level for every 20 anions, which in oxides usually puts it 0.2 to 0.7 eV under the highest, and with nitrogen can put it further. Its conduction edge passes over up to as many empty levels that are spread over fewer than ten atoms.", "run_times": ["r²SCAN and HSE06 on the channel's crystal in our DFT code (8 atoms): 26 s on 16 vCPUs (Intel Xeon).", "melt, quench and vibrations of the glass with PET-MAD, 6 runs (114 atoms): 978 to 2,525 s each on 4 vCPUs (AMD EPYC, Intel Xeon).", "r²SCAN relaxation of the glass in our DFT code, 6 runs (114 atoms): 125 to 663 s each on 16 vCPUs (AMD EPYC, Intel Xeon).", "levels of the glass in our DFT code, once with HSE06 and twice with dielectric-dependent PBE0, 6 runs (114 atoms): 268 to 544 s each on 16 vCPUs (AMD EPYC, Intel Xeon).", "melt and quench of the insulator on the channel with PET-MAD, 10 runs (235 atoms): 844 to 1,925 s each on 16 vCPUs (AMD EPYC, Intel Xeon).", "r²SCAN relaxation of the stack in our DFT code, 10 runs (235 atoms): 101 to 236 s each on 16 vCPUs (AMD EPYC, Intel Xeon)."]}